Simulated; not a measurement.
{"formula": "ZnMn2GaO6", "space_group": "P1", "property": "orbital make-up of the electronic states", "method": {"name": "r²SCAN+U (U = 1.7 eV on Mn), with Löwdin's projections of the states", "program": "our DFT code", "known_error": "In our tests on eleven compounds of Cr to Ni, VASP's U, which acts on other orbitals than our DFT code's, gave the d states 1 to 9 points more of the valence edge, in one made the lowest empty state another band's, and moved the d states' centre up by up to 0.4 eV and the anion's p down by up to 0.6 in the five where those were compared, while another choice of orbitals often changes a share by 10 to 60% of itself."}, "notes": ["Our DFT code projects the states on free atoms' orbitals, made orthogonal by Löwdin's method, and our own script averages over energy, so counts and shares are approximate.", "A shell's centre is the mean energy of the middle 80% of its filled states, over all its element's atoms, and its marks are the means around their 10% and 90% points. Its count includes its share of the bonds, so a formally empty shell has one too.", "What a shell has below the lowest energy that is counted, as in the 2s bands of N, O and F, is left out, so its count can be short.", "In our tests against measurement (in arXiv:1505.05245 and arXiv:2007.11150), r²SCAN put the d states of Zn and Cd 1.6 to 3.2 eV too high.", "Energies are from the valence-band top, and states are counted down to −12 eV, or −17 for Zn 3d and Ga 4s. A shell may have gaps between its marks, so its centre is a mean and needn't be a level. Weight in a distant band can pull a mark far out, and the centre too.", "The U lowers the filled states of the shell that it acts on and raises the empty ones, so these figures depend on its size.", "The shares of the highest filled and the lowest empty state are means over any states that are degenerate with them. Those within 0.3 eV can differ, since a flatter band nearby can outweigh that state.", "The rest of the states lies in shells that aren't named, such as most elements' outer s, or in no orbital, as between the atoms. Most metals' empty p shells aren't projected on, so their neighbours' counts and shares take in part of that weight.", "The remaining notes are on the crystal's structure and ground state.", "In our tests on oxides, the gap in r²SCAN with a U missed measured ones by 0.5 eV on average, and was about as often too wide as too narrow.", "r²SCAN+U can choose the wrong magnetic order, or give one to a crystal that really has none."], "caution": "The crystal's structure or ground state is in some doubt; see the notes after the results.", "structure": {"cell": {"a": 4.926, "b": 5.023, "c": 5.25, "alpha": 116.25, "beta": 89.98, "gamma": 118.61}, "sites": [["Zn", "1a", 0, 0, 0], ["Mn", "1a", 0.2701, 0.5363, 0.8354], ["Mn", "1a", 0.7782, 0.5542, 0.3584], ["Ga", "1a", 0.4775, 0.9546, 0.4499], ["O", "1a", 0.0602, 0.7175, 0.1374], ["O", "1a", 0.1692, 0.7248, 0.6263], ["O", "1a", 0.4066, 0.4644, 0.1389], ["O", "1a", 0.5422, 0.4151, 0.6179], ["O", "1a", 0.6732, 0.0879, 0.1572], ["O", "1a", 0.8593, 0.0189, 0.6206]], "relaxed_in": "r²SCAN+U (U = 1.7 eV on Mn)", "starting_structure": "a calculated one from the Alexandria database"}, "values": {"filled_shells": {"Zn 3d": {"electrons_per_atom": 9.9, "centre_eV": -5.31, "lower_mark_eV": -6.4, "upper_mark_eV": -3.2}, "Mn 3d": {"electrons_per_atom": 4.8, "centre_eV": -4.52, "lower_mark_eV": -6.8, "upper_mark_eV": -1.9}, "Ga 4s": {"electrons_per_atom": 0.5, "centre_eV": -6.76, "lower_mark_eV": -8.1, "upper_mark_eV": -3.7}, "Ga 4p": {"electrons_per_atom": 0.7, "centre_eV": -5.04, "lower_mark_eV": -7.0, "upper_mark_eV": -2.6}, "O 2p": {"electrons_per_atom": 5.0, "centre_eV": -3.88, "lower_mark_eV": -6.7, "upper_mark_eV": -1.6}}, "shares_within_0.3_eV_of_the_valence_band_top_percent": {"O 2p": 58, "Mn 3d": 37, "Zn 3d": 1, "the rest": 4}, "shares_within_0.3_eV_of_the_conduction_band_bottom_percent": {"Mn 3d": 56, "O 2p": 35, "Ga 4p": 1, "the rest": 8}, "shares_of_the_highest_filled_state_percent": {"O 2p": 60, "Mn 3d": 36, "Zn 3d": 1, "the rest": 3}, "shares_of_the_lowest_empty_state_percent": {"Mn 3d": 58, "O 2p": 33, "Ga 4p": 1, "the rest": 8}, "other_spins_edge_below_the_valence_band_top_eV": 1.19, "other_spins_edge_above_the_conduction_band_bottom_eV": 2.0, "top_and_bottom_have_opposite_spins": false}, "ground_state": {"method": "r²SCAN+U", "program": "our DFT code", "energy_above_hull_meV_per_atom": 56, "magnetic_order": "ferromagnetic"}, "notes_on_the_results": {"notes": ["The remaining notes are on the crystal's structure and ground state.", "The gap depends on the magnetic order: on the k-points of the final runs in r²SCAN+U, an order with opposed spins at +9.2 meV per Mn has a gap about 0.5 eV wider than the given order's.", "The electrons with a U may settle in several states, and this is the lowest that a search found in this cell."]}, "run_times": {"this_property": ["Our DFT code, r²SCAN+U single point with density of states (10 atoms, 392 k-points, 2,340-point k-mesh for the density of states, spin-polarised): 2.6 min on 16 vCPUs (AMD EPYC)."]}}